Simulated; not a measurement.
{"formula": "CsCdAsSe3", "space_group": "P2_1/c", "property": "point defect", "of": {"defect": "Er on Cd's site"}, "method": {"name": "r²SCAN+rVV10 supercell at one k-point, searched from several starting structures in PBEsol, corrected for its size, and set against HSE06's band edges, with the 4f electrons of Er held in the core, as many as Er³⁺ has", "program": "VASP 6.6.1, with our DFT code for the band edges and the permittivity, and pydefect 0.10.1 for the correction", "known_error": "This sort of defect wasn't checked systematically, but donors' levels deeper than 0.1 eV were 0.4 eV from measured ones on average, and anion vacancies' 0.6 eV; any level at which the 4f shell of Er gains or loses an electron is missing, and so is any charge that needs one; formation energies were 0.5 eV off for Schottky and Frenkel pairs, nearly all in halides, and a like calculation of neutral oxygen vacancies was 0.8 eV off."}, "notes": ["Charges from +1 to −1 were calculated, in a supercell of 48 atoms whose images lie 12.5 Å apart. There, at one mean-value k-point, away from Γ, VASP relaxed eleven defect structures with PBEsol, and then, with r²SCAN+rVV10, the best at each charge that the defect held. A relaxation stops, often at its first step in the second functional, once it is predicted to gain under 4 meV more in the first or 8 meV in the second, and that gain is counted. One that runs out of steps may have up to 50 meV left. The size correction (after Kumagai and Oba) uses a static permittivity of 6.5 to 10.5 by axis.", "This Er has its usual valence at a charge of +1, so at −1 the last electrons may be trapped on the host's atoms beside it. Only the nearest neighbours are listed, so longer bonds may be left out. HSE06 often makes so wide a gap too narrow, by a few tenths of an eV or, in the widest, by over 2 eV, so levels may lie further from one edge or both than is given, and one just inside the true gap may be missed. The edges' error also passes into the formation energies of charged states, and of those with a shallow or localised carrier.", "The remaining notes are on the crystal's structure and ground state.", "The gap in r²SCAN+rVV10 is typically 20 to 30% too narrow, by our tests."], "caution": "Some of these results are doubtful; see the notes after them.", "values": {"host_band_gap_eV": 2.83, "stable_charges": [1, -1], "transition_levels": [{"charges": "+1/-1", "above_valence_band_eV": 1.64, "below_conduction_band_eV": 1.19}], "formation_energy_with_fermi_level_at_valence_band_top_eV": {"+1": -0.21, "0": 1.57, "-1": 3.07}, "formation_energy_with_fermi_level_in_mid_gap_eV": 1.2, "growth_for_these_energies": {"favours_the_defect": "most", "chemical_potentials_from_elements_at_0_K_eV": {"Er": -5.08, "Cd": -1.14}, "in_equilibrium_with": ["elemental As", "solid CsAsSe₂ from the Materials Project", "solid CsEr₃Se₅ from the Materials Project"]}, "capture_of_a_carrier": {"charge_before": -1, "captures": "hole", "zero_phonon_line_eV": 1.5, "relaxation_energy_eV": 0.53, "mean_phonon_energy_meV": 16, "huang_rhys_factor": 32.7, "classical_barrier_to_nonradiative_capture_eV": 0.44, "emission_peak_if_radiative_eV": 0.97, "emission_width_at_300_K_eV": 0.4}}, "structure": {"cell": {"a": 10.377, "b": 6.886, "c": 14.674, "beta": 132.18}, "sites": [["Cs", "4e", 0.1169, 0.207, 0.1818], ["Cd", "4e", 0.4818, 0.1714, 0.1425], ["As", "4e", 0.4027, 0.6441, 0.0321], ["Se", "4e", 0.2085, 0.1148, 0.4719], ["Se", "4e", 0.2535, 0.6848, 0.3446], ["Se", "4e", 0.3387, 0.6533, 0.6341]], "relaxed_in": "r²SCAN+rVV10", "starting_structure": "a measured one from the Crystallography Open Database"}, "ground_state": {"method": "r²SCAN+rVV10", "program": "our DFT code", "energy_above_hull_meV_per_atom": 0, "magnetic_order": "none"}, "notes_on_the_results": {"notes": ["Aligned by the mean electrostatic potential, HSE06's valence-band top lies 0.26 eV below r²SCAN+rVV10's, and its conduction-band bottom 0.25 eV above r²SCAN+rVV10's, whose gap is 2.32 eV with the supercell's settings. Unless it is said below, a deep level stays put while those edges move, so its depth changes by that edge's shift.", "The level (+1/−1) takes more than one electron at once (negative U), and there the charge 0 lies 0.14 eV higher.", "At a charge of +1, it has 5 Se at 2.71 to 2.91 Å and 1 As at 3.28 Å, where Cd had 4 Se at 2.63 to 2.73 Å and 1 As at 3.48 Å, and lies 0.6 Å off the site, and one Se atom has moved 0.7 Å towards the defect's site. At a charge of −1, it has 5 Se at 2.64 to 3.01 Å, where Cd had 4 Se at 2.63 to 2.73 Å, and lies 0.5 Å off the site, and 2 Se atoms have moved 0.6 to 0.8 Å off their sites.", "At a charge of −1 the defect can capture a hole from the valence-band top, which frees 1.50 eV. The atoms then move, by 6.8 amu^½ Å in mass-weighted distance, and give 0.53 eV to phonons, so the emission peaks at 0.97 eV. Of that relaxation, 0.08 eV is the correction for the cell's size, mostly for the ions' polarisation beyond it. The motion and its forces are only those within the cell. By the forces that set off that motion, the phonons' mean energy is 16 meV, and so the Huang–Rhys factor is 33. That makes the band 0.22 eV wide at half its height in the cold, and 0.40 eV at 300 K. The two states' parabolas cross 0.44 eV up, which is the classical barrier to capture without light. Any error in HSE06's gap passes into these energies. This capture is at the level (0/−1), 1.50 eV above the valence-band top and 1.32 eV below the conduction-band bottom. That isn't among the levels above, since the state at a charge of 0 misses being stable by 0.14 eV where it comes nearest. In that state, with one unpaired electron and 79% of the atoms' spin on two As and two Se, it has 5 Se at 2.70 to 3.00 Å and 1 As at 3.25 Å, where Cd had 4 Se at 2.63 to 2.73 Å, and lies 0.5 Å off the site, and one Se atom has moved 0.8 Å towards the defect's site. Stiff modes rule the phonons' mean energy, so the Huang–Rhys factor is a lower bound. This isn't the light of a transition within Er's own d or f shells, which wasn't calculated. In our tests in GaN, this method's emission peaks were 0.15 to 0.9 eV too low.", "At a charge of −1 at least one starting structure didn't settle, or rearranged the whole cell, and is left out. The 4f electrons of Er are held in the core, so any band edge, level or trapping that they would bring is left out.", "With the Fermi level less than 0.21 eV above the valence-band top its energy is below zero, so it would form until it had pushed the Fermi level back."]}, "run_times": {"this_property": ["Our DFT code, r²SCAN single point (24 atoms, 18 k-points): 27 s on 4 vCPUs (AMD EPYC).", "Our DFT code, r²SCAN single point (24 atoms, 54 k-points): 19 s on 16 vCPUs (AMD EPYC).", "Our DFT code, r²SCAN single point with band energies, 4 runs (24 atoms): from 15 s (45 k-points, bands at 4 k-points) to 35 s (18 k-points, bands at 58 k-points) on 16 vCPUs, summing to 1.7 min.", "Our DFT code, HSE06 single point with band energies (24 atoms, 18 k-points, bands at 3 k-points): 6.3 min on 32 vCPUs (Intel Xeon).", "Our DFT code, r²SCAN DFPT Γ-point phonons, permittivity and Born charges with their ground state (24 atoms, 24 k-points, further k-points of its own for the field's response): 8.0 min on 16 vCPUs (Intel Xeon).", "pydefect, finite-size charge corrections, 11 runs: 2 to 3 s each on 4 vCPUs (AMD EPYC), summing to 25 s.", "Its runs, timed or not, include those on the perfect crystal, and any on an element, but not those behind its hull of competing phases."]}}